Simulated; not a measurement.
{"formula": "MnAu5Sb", "space_group": "P4/mmm", "property": "magnetocrystalline anisotropy and orbital moments", "method": {"name": "r²SCAN with spin–orbit coupling, in the projected form, by second variation, summed by tetrahedra", "program": "dft", "known_error": "On 20 ferromagnetic metals in our tests, given their measured structures and orders, it had the measured easy direction for 16 and the anisotropy constant within a factor of two for 10, but another order can reverse its sign. r²SCAN has no unique form for spins that can tilt. On 60 random magnets with small cells, in the DFT code but with smearing, older PAW data and coarser k-meshes, the spin–orbit part in its multicollinear form, which we trust less, differed from the projected form's by a median of 21%, and had the other sign for 6. In the projected form, second variation came within 10% of self-consistent runs for 56 of the 58 of those that had both."}, "notes": ["In the calculated order, spins are opposed in half of the Mn–Mn pairs at 4.09 Å and in all at 5.79 Å. The real crystal's pattern can be another.", "With so heavy an element, second variation can be a third off a self-consistent result.", "The anisotropy is for 0 K, and includes the dipolar energy. We haven't tested the orbital moments against measurements.", "An element's sites are numbered as they come in the structure.", "The remaining notes are on the crystal's structure and ground state.", "r²SCAN can give a metal moments that are too large, or that the real one lacks, and can choose the wrong order."], "caution": "The crystal's structure or ground state is in some doubt; see the notes after the results.", "values": {"anisotropy_constant_MJ_per_m3": 0.82, "anisotropy_energy_meV_per_magnetic_atom": 0.7, "easy_axis": "a", "hard_axis": "b", "direction_is_clear_of_the_k_point_error": true, "orbital_moments_μB": {"spins along a": {"Mn": -0.007, "Au2": 0.012}, "spins along c": {"Mn": -0.002, "Au2": 0.011}}}, "structure": {"cell": {"a": 4.092, "c": 8.156}, "sites": [["Mn", "1a", 0, 0, 0], ["Au", "1c", 0.5, 0.5, 0], ["Au", "4i", 0, 0.5, 0.2485], ["Sb", "1d", 0.5, 0.5, 0.5]], "relaxed_in": "r²SCAN", "starting_structure": "a calculated one from the Alexandria database"}, "ground_state": {"method": "r²SCAN", "program": "dft", "energy_above_hull_meV_per_atom": 84, "magnetic_order": "antiferromagnetic"}, "notes_on_the_results": {"notes": ["Spin–orbit coupling is added to the collinear state by second variation. In r²SCAN the spin moments within atomic spheres are Mn ±4.39; Au2 ±0.03 and 0.00 μB.", "The easiest direction is a. Spins along c cost 0.70 meV per magnetic atom more, and along b, the hardest, 1.22. The barrier between the first two is K = 0.82 MJ/m³, to within about 0.05 from the k-points and how they are summed. The order has less symmetry than the crystal, and this is for the domain whose spins are reversed by the shortest step along b and kept by that along a.", "In meV per magnetic atom, the energy along c less that along a is made of +0.67 from spin–orbit coupling in second variation with smearing, +0.00 from removing the smearing and +0.03 from the dipolar fields between the atoms (without a sample's shape). Half the change in each element's spin–orbit energy is Mn +0.01, Au +0.62, Sb +0.04. That splits what two elements cause together equally between them, and would add up to the first part if second order were exact.", "Orbital moments are means over a site's atoms, projected on orthogonalised (Löwdin) atomic orbitals, in second variation, and positive where parallel to the atom's spin.", "The dipolar part is summed over the spin density of the run without spin–orbit coupling. It leaves out each atom's field on itself, taking an atom to be all the points that lie nearest to it.", "In its projected form, r²SCAN sees the spin density only along the direction that is being tested, so a tilt of the spins away from that direction has no exchange field.", "The finest k-mesh has 6,075 points. The directions' energies are summed on it by tetrahedra, which have no smearing but converge more slowly with the k-mesh. The density, the spin and orbital moments and the elements' shares have a Gaussian smearing of 0.1 eV. The PAW data and the cutoff, of 528 eV, are the defaults of the DFT code.", "The remaining notes are on the crystal's structure and ground state.", "In its magnetic order, a distortion strains the crystal by up to 0.2%, which is averaged out in the structure that is given."]}, "run_times": {"this_property": ["r²SCAN single point (14 atoms, 225 k-points, spin-polarised): 39 s on 8 vCPUs (Intel Xeon).", "NumPy and SciPy, dipolar sum over the spin density: 7 s on 8 vCPUs (Intel Xeon).", "r²SCAN single point with force-theorem magnetic anisotropy, continued from the converged state, 2 runs (14 atoms, 225 k-points, spin-polarised): 6.9 min (1,800-point k-mesh for the non-self-consistent bands) and 14 min (6,075-point k-mesh for the non-self-consistent bands) on 8 vCPUs (Intel Xeon).", "Together these used 2.9 vCPU-hours."]}}